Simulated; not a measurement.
{"property": "adsorption energy", "adsorbate": "GeF4", "adsorbate_name": "germanium tetrafluoride", "adsorbate_formula": "F4Ge", "surface": "bare Cu(111)", "series": ["Adsorption of compounds of Ge on bare Cu(111), changing the ligands", "Adsorption of the compounds MF4 on bare Cu(111), changing the central atom M", "Adsorption of GeF4 on the metals, nitrides and oxides that meet in selective deposition, changing the surface"], "definition": "The energy of the slab with one adsorbate, less those of the relaxed clean slab and the free adsorbate, so that a negative one means binding. It has no zero-point, thermal or spin–orbit term.", "method": "Plane-wave PAW DFT, with a dipole correction and Gaussian smearing of 0.2 eV, extrapolated to none. r²SCAN+rVV10 relaxed the slabs at a cutoff of 570 eV with a shifted 2×2 mesh, and their energies are single points with a shifted 4×4 mesh. rev-vdW-DF2 and vdW-DF2 each relaxed the lowest structure and its references again, with no search of its own (so a looser form may be lower in it) and with the slab scaled to its own lattice, at 510 eV (570 for vdW-DF2). The free adsorbate is in a box, at Γ with 0.01 eV of smearing. The DFT code's cutoffs are the middle of a smooth edge, and its single points have its search for lower electronic states. The slab's runs have no spin.", "slab": "The slab was cut from the bulk crystal, with 4 atomic layers. The lowest 2 are held at the bulk's places. Its cell has 64 Cu, and one adsorbate on one side, which is 1.14 per nm².", "search": "The learned potential PET-MAD with D3 and another learned potential proposed poses from 208 starts and 48 further moves. DFT took a few steps in 13 trials, and went on to relax 6. The search was for the whole molecule, and didn't look for its reactions, whose products may lie much lower. Starts were put in contact, so a barrier may lie between the gas and a structure here.", "known_errors": "Against 16 measured energies of NH₃ and small organic molecules on Cu, Ag, Au and Pt, r²SCAN+rVV10 failed our check. It missed them by 0.22 eV on average (31% of their mean), always binding too strongly, and changes between like cases by 0.22 eV (42%). The other methods' errors in the energies were 11% in rev-vdW-DF2, 34% in vdW-DF2 and 55% in RPBE (4 cases). None of those adsorbates had F or Ge. Against the RPA on its own structures, on Cu, Ru, Mo and TiN, r²SCAN+rVV10 bound molecules more strongly by 0.42 eV on average (44%, in 38 cases), and atoms and radicals by 0.45 eV (12%, in 17). rev-vdW-DF2 did so by 21% and 13%. In 70 random cases, two searches that were at least as thorough as this one differed by over 0.05 eV in five (by up to 1.2 eV, or about 50%), and in a sixth only one of them found a minimum with the molecule whole. So a lower structure is missed in a few per cent or more. In 25 cases, 1.3 to 2 times the area moved the energy by 0.02 eV on average (1%), and 0.19 at most. On ten metallic faces two more held layers moved CO's and O's energies by 0.06 eV on average (2%), and by 0.13 at most.", "adsorption_energy_eV": {"r²SCAN+rVV10": -1.15, "rev-vdW-DF2": -0.88, "vdW-DF2": null}, "why_null": {"vdW-DF2": "It didn't keep this form in that functional. It is split into F2Ge (bonded to the surface's Cu) and 2 × F (bonded to the surface's Cu). Within the adsorbate 2 Ge–F bonds opened."}, "agreement": "The 2 functionals agree on the sign. They span 0.27 eV, or 23% of r²SCAN+rVV10's value.", "lower_product_from_another_start": {"about": "So in r²SCAN+rVV10 the whole adsorbate is at best metastable. The barrier to this wasn't calculated and may be high, and other products may lie lower.", "binding": "It is split into F3Ge (bonded to the surface's Cu) and F (bonded to the surface's Cu). Within the adsorbate 1 Ge–F bond opened.", "energy_from_the_same_zero_eV": {"r²SCAN+rVV10": -1.39, "rev-vdW-DF2": -1.09, "vdW-DF2": -1.81}}, "log10_of_the_desorption_rate_per_s": {"about": "Only an estimate, which takes the binding energy for the barrier. Its prefactor of 1e16 per second is assumed, and could be off by two or three powers of ten. Each 0.1 eV of error in the energy is about another, and r²SCAN+rVV10 mostly binds too strongly, so the true rate is probably higher, and may lie outside the range. A reaction may come first.", "150 °C": {"r²SCAN+rVV10": 2, "range_over_the_functionals": [2, 6]}, "300 °C": {"r²SCAN+rVV10": 6, "range_over_the_functionals": [6, 8]}}, "in_r²SCAN+rVV10": {"geometry": {"about": "A bond here is a distance within 0.4 Å of the sum of two covalent radii, or 0.3 Å with H.", "binding": "Its Ge is bonded to 1 Cu of the surface; 3 of its F are each bonded to 1 Cu of the surface.", "bonds_to_the_surface": {"adsorbate Ge (which had bonds to 4 F) to surface Cu": {"ang": [2.31], "bond_index_ICOBI": [0.39]}, "adsorbate F (which had bonds to 1 Ge) to surface Cu": {"ang": [2.01, 2.02, 2.11], "bond_index_ICOBI": [0.13, 0.13, 0.09]}}, "height_of_its_lowest_F_over_the_outermost_Cu_ang": 2.04, "its_most_changed_bonds_free_and_adsorbed_ang": {"Ge–F": [[1.688, 1.969], [1.688, 1.966], [1.687, 1.823], [1.687, 1.71]]}, "largest_move_in_the_slab_but_for_H_ang": {"Cu": 0.1}, "shortest_distance_to_its_periodic_images_ang": 6.95}, "parts_of_the_energy_eV": {"straining_the_slab": 0.11, "straining_the_adsorbate": 3.87, "joining_the_two_in_those_shapes": -5.13}, "rVV10's_term_within_the_whole_eV": -0.37, "bader_charges_e": {"net_on_the_adsorbate's_atoms": -1.06, "at_its_closest_bonds_before_and_after": {"adsorbate Ge (which had bonds to 4 F)": [2.73, 1.84], "adsorbate F (which had bonds to 1 Ge)": [-0.68, -0.74], "surface Cu": [-0.03, -0.08]}}, "dipole_of_the_free_adsorbate_debye": 0.0, "work_function_clean_and_covered_eV": [4.93, 6.22], "d_band_centre_of_the_clean_site_from_the_fermi_level_eV": {"Cu": -2.6}, "vibrations": {"about": "Harmonic and unscaled. The slab is fixed but for atoms bonded to the adsorbate (unless 6.5 or more times as heavy as their partner), so some modes are partly the slab's. The zero-point change is with all of it fixed. The adsorbed list has only modes with over 12% of their kinetic energy on the adsorbate, so it may lack the Cu–Ge stretching against the surface, in which mostly the slab's lighter atom moves. Modes against the surface are rough, and those under 100 cm⁻¹ aren't listed.", "free_per_cm": [789, 787, 787, 720, 262, 261, 261, 195, 195], "adsorbed_per_cm": [722, 517, 389, 368, 324, 308, 262, 254, 248, 193, 192, 178, 173, 172, 156, 137, 136, 111, 108], "change_of_zero_point_energy_on_adsorption_eV": -0.03}, "other_relaxed_structures": [{"binding": "No atom of it is within bonding distance of the surface, and it has no ordinary hydrogen bond.", "energy_from_the_same_zero_eV": -0.41}], "structure": {"about": "In Å, from the slab's nearest atom, with z along the outward normal.", "cell_ang": [[10.07, 0.0, 0.0], [-5.035, 8.721, 0.0], [0.0, 0.0, 23.0]], "adsorbate": ["Ge -1.67 1.59 2.05", "F -2.58 0.01 2.04", "F -3.45 2.41 1.96", "F -0.07 0.44 1.96", "F -1.46 1.95 3.71"], "nearest_atoms_of_the_slab": ["Cu 0.00 0.00 0.00", "Cu -3.86 2.24 0.00", "Cu -2.59 -0.03 -0.07", "Cu -1.26 2.26 -0.13", "Cu -2.56 4.42 -0.09", "Cu 1.24 2.23 -0.10", "Cu -5.09 4.41 -0.10", "Cu -5.11 0.02 -0.10", "Cu -3.84 -2.18 -0.10", "Cu 2.50 0.02 -0.10", "Cu -1.30 -2.18 -0.10", "Cu 1.23 -2.17 -0.09", "Cu -6.36 2.21 -0.10", "Cu -0.04 4.40 -0.08"]}}, "as_the_other_functionals_relaxed_it": {"rev-vdW-DF2": {"lattice_longer_by_percent": 1.3, "bond_from_its_Ge_to_Cu_ang": 2.35}}, "orbital_levels_from_the_vacuum_eV": {"about": "An empty level within 1.2 eV of the vacuum is left out.", "r²SCAN+rVV10": {"free_adsorbate": {"highest_filled": -11.08, "lowest_empty": -2.79}}}, "runs_below": "They are those on the slab with its adsorbate, and any that ran out of memory. The references' had like inputs, and are left out with their warnings. The first steps were stopped after six on purpose, which the DFT code can call a failure.", "run_times": ["relaxations with a learned potential, and not DFT (69 atoms): 19 s on one shared H100.", "search for poses with the learned potential PET-MAD-S 1.6.0 and D3 (69 atoms): 642 s on 16 vCPUs (Intel Xeon).", "r²SCAN+rVV10 first steps from several poses in the DFT code, 4 runs (69 atoms): 259 to 565 s each on 8 vCPUs (AMD EPYC).", "r²SCAN+rVV10 relaxation, 5 runs (69 atoms): 41 to 156 s each on 8 vCPUs (AMD EPYC).", "r²SCAN+rVV10 forces at displaced structures, for vibrations, in the DFT code (69 atoms): 1,929 s on 8 vCPUs (AMD EPYC).", "r²SCAN+rVV10 single point, 3 runs (69 atoms): 340 to 680 s each on 8 vCPUs (AMD EPYC).", "rev-vdW-DF2 relaxation, 2 runs (69 atoms): 140 to 191 s each on 8 vCPUs (AMD EPYC).", "rev-vdW-DF2 single point, 2 runs (69 atoms): 69 to 122 s each on 16 vCPUs (AMD EPYC).", "vdW-DF2 relaxation, 2 runs (69 atoms): 231 to 511 s each on 8 vCPUs (AMD EPYC, Intel Xeon).", "vdW-DF2 single point, 2 runs (69 atoms): 79 to 97 s each on 16 vCPUs (AMD EPYC)."]}